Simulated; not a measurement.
{"formula": "PdPt2Bi4", "space_group": "C2/m", "property": "orbital make-up of the electronic states", "method": {"name": "r²SCAN+rVV10, with Löwdin's projections of the states", "program": "our DFT code", "known_error": "In our tests on 61 crystals, our DFT code and VASP agreed within 0.05 eV on a centre and 1 point on a share nine times in ten, but another choice of orbitals often changes a share by 10 to 60% of itself, and typically moves a centre by 0.1 eV, or by 0.3 for an early metal's d and 0.7 for a metal's p."}, "notes": ["Our DFT code projects the states on free atoms' orbitals, made orthogonal by Löwdin's method, and our own script averages over energy, so counts and shares are approximate.", "A shell's centre is the mean energy of the middle 80% of its filled states, over all its element's atoms, and its marks are the means around their 10% and 90% points. Its count includes its share of the bonds, so a formally empty shell has one too.", "Energies are from the Fermi level, and states are counted down to −12 eV, or −17 for Bi 6s and Bi 6p. A shell may have gaps between its marks, so its centre is a mean and needn't be a level. Weight in a distant band can pull a mark far out, and the centre too.", "Densities of states are of both spins, and are converged to about 5%, except beside narrow peaks and in dips. Those at the Fermi level are averaged over about 0.1 eV, so beside a steep edge they take in its tail.", "The rest of the states lies in shells that aren't named, such as most elements' outer s, or in no orbital, as between the atoms. Most metals' empty p shells aren't projected on, so their neighbours' counts and shares take in part of that weight.", "These states are calculated without spin–orbit coupling, which would split Bi 6p and Pt 5d."], "values": {"filled_shells": {"Pd 4d": {"electrons_per_atom": 9.3, "centre_eV": -3.3, "lower_mark_eV": -4.9, "upper_mark_eV": -1.8}, "Pt 5d": {"electrons_per_atom": 9.0, "centre_eV": -3.49, "lower_mark_eV": -5.0, "upper_mark_eV": -1.8}, "Bi 6s": {"electrons_per_atom": 1.8, "centre_eV": -11.09, "lower_mark_eV": -12.4, "upper_mark_eV": -5.2}, "Bi 6p": {"electrons_per_atom": 3.1, "centre_eV": -3.32, "lower_mark_eV": -6.0, "upper_mark_eV": -0.6}}, "states_at_the_fermi_level_per_eV_per_atom": 0.47, "mean_states_per_eV_per_atom_in_ranges_from_the_fermi_level": {"−1.5 to 0 eV": 0.53, "−0.3 to 0 eV": 0.48, "0 to 0.3 eV": 0.47, "0 to 1.5 eV": 0.39}, "shares_at_the_fermi_level_percent": {"Bi 6p": 62, "Pt 5d": 15, "Pd 4d": 10, "Bi 6s": 6, "the rest": 6}, "states_at_the_fermi_level_per_eV_per_atom_of_its_element": {"Pd 4d": 0.33, "Pt 5d": 0.25, "Bi 6s": 0.05, "Bi 6p": 0.51}}, "structure": {"cell": {"a": 13.273, "b": 4.215, "c": 7.175, "beta": 121.36}, "sites": [["Pd", "2a", 0, 0, 0], ["Pt", "4i", 0.2537, 0, 0.2663], ["Bi", "4i", 0.1206, 0, 0.4659], ["Bi", "4i", 0.3692, 0, 0.0349]], "relaxed_in": "r²SCAN+rVV10", "starting_structure": "a calculated one from the Alexandria database"}, "ground_state": {"method": "r²SCAN+rVV10", "program": "our DFT code", "energy_above_hull_meV_per_atom": 16, "magnetic_order": "none"}, "notes_on_the_results": {"notes": ["Within 1.5 eV of the Fermi level the density of states, per eV and atom and averaged over about 0.1 eV, is highest (0.64) at −1.00 eV. Within 1.5 eV of the Fermi level it is lowest (0.35) at +0.95 eV."]}, "run_times": {"this_property": ["Our DFT code, r²SCAN+rVV10 single point with density of states (7 atoms, 10×10×10 k-mesh, 18×18×18 k-mesh for the density of states): 88 s on 16 vCPUs (AMD EPYC)."]}}